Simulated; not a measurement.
{"formula": "In3GaO6", "space_group": "R-3", "property": "spin–orbit splittings at the band edges", "method": {"name": "r²SCAN with spin–orbit coupling", "program": "dft", "known_error": "In our tests on 11 semiconductors with no atom heavier than tellurium, r²SCAN's split-off energies were typically 5% under the measured ones (in Carrier and Wei, arXiv:cond-mat/0403409), while its gaps are usually too narrow, and its spin splittings have had only one test against measurement (Sakano et al., arXiv:1205.3005)."}, "notes": ["The bands, and so the gap, were made self-consistent with spin–orbit coupling, with no atom moved.", "The crystal has an inversion, which with time reversal keeps every level twofold, so no band's spins are split.", "Coordinates of k are in the reciprocal axes of the conventional cell.", "The remaining notes are on the crystal's structure and ground state.", "The gap of an oxide of Zn, Cd, In or tetravalent Sn in r²SCAN is often half the real one."], "values": {"r²SCAN_gap_without_the_coupling_eV": 2.03, "r²SCAN_gap_with_the_coupling_eV": 2.03, "valence_top_at": "zone-boundary point k = (0.5, 0.5, 0)", "conduction_bottom_at": "Γ", "valence_spin_splitting_meV": 0, "valence_spin_splitting_coefficient_α_eV_Å": 0, "conduction_spin_splitting_meV": 0, "conduction_spin_splitting_coefficient_α_eV_Å": 0}, "structure": {"cell": {"a": 8.94, "c": 10.577}, "sites": [["In", "18f", 0.0426, 0.2667, 0.2067], ["Ga", "3a", 0, 0, 0], ["Ga", "3b", 0, 0, 0.5], ["O", "18f", 0.0241, 0.2036, 0.4026], ["O", "18f", 0.0267, 0.185, 0.883]], "relaxed_in": "r²SCAN", "starting_structure": "a calculated one from the Alexandria database"}, "ground_state": {"method": "r²SCAN", "program": "dft", "energy_above_hull_meV_per_atom": 20, "magnetic_order": "none"}, "notes_on_the_results": {"notes": ["Without the coupling, neither edge is a threefold level that lies clear of the other bands, so no split-off energy is given."]}, "run_times": {"this_property": ["r²SCAN+SOC single point with band energies (20 atoms, 54 k-points, with a search for the band edges): 6.2 min on 16 vCPUs (Intel Xeon)."]}}